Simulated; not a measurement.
{"molecule": "GeHCl", "what": "The cross section and rate for the ionisation of chlorogermylene by electrons, with its polarisability, in the gas", "formula": "HClGe", "about": "Each species is calculated as one molecule in vacuum, in its lowest form found. Molecules are chosen to fill series, and some have never been made.", "series": ["The ions of MHCl, in the gas", "The ions of GeClX, in the gas", "The ions of GeHX, in the gas", "The ions of GeHₙCl, in the gas", "The ions of GeH₂₋ₙClₙ, in the gas", "The ions of GeHMeₙCl, in the gas", "The ions of GeHFₙCl, in the gas", "The ions of GeHClₙ, in the gas"], "method": {"structure": "The lowest form found of the neutral, a singlet, from starts that the learned potential OrbMol-v2 proposed. It was relaxed in ωB97X-D3(BJ), in PySCF.", "cross_section": "The binary-encounter-Bethe (BEB) model of Kim and Rudd (Phys. Rev. A 50, 3954), a formula with no fitted constant, on the binding and kinetic energies of Hartree–Fock orbitals from PySCF 2.15.1. Those are in def2-TZVP. The level with the largest share (95%) of the orbital that ωB97X-D3(BJ)'s ion lacks is moved to ωB97M-V's vertical ionisation energy, as is any that lies above that, and the others keep Hartree–Fock's energies, which are often too deep. The rates depend strongly on those levels, so they're rougher than the peak. It's the total over all the ions that a collision gives, but leaves out excitation followed by autoionisation. Orbitals of like energies are listed together. Atoms beyond Ne have that basis uncontracted, and SBKJC core potentials, after Huo and Kim (Chem. Phys. Lett. 319, 576). Ionisation from those cores is left out.", "on_G₀W₀'s_levels": "The same sum, on ωB97X-D3(BJ)'s orbitals in that basis, with their binding energies from PySCF's G₀W₀ (density-fitted, by analytic continuation), and with no level moved. Each estimates a band of the photoelectron spectrum, without spin–orbit coupling, though beyond about 20 eV a real band often breaks up into satellites. Levels that DFT puts deeper than 40 eV only keep DFT's energies, and are marked so. A level's make-up is Löwdin's, in the free atoms' orbitals.", "dipole_and_polarisability": "ωB97M-V without its VV10 term, in PySCF, with all electrons in x2c-TZVPPall and diffuse functions. The polarisability is the electronic part alone, from the dipole in small static fields."}, "checks_against_measurements": ["On 13 measured peak cross sections of main-group molecules (etchants, CO2 and halides of Si, Ga, Ge and Sn), BEB on Hartree–Fock's levels is off by a mean of 1.54 Å² (20.6%), and it misses the limits that were set beforehand (20% in values, 50% in their differences, and 85% of those with the right sign). Its mean signed error is -9.8%, and its largest is 3.71 Å². Its differences between related molecules are 38% off, and 10 of the 11 that are clearly not zero have the right sign. On those 13, BEB on G₀W₀'s levels is off by 22.7%, and misses the limits too. On 7 more (alcohols, oxides of nitrogen and C2H2), which are too few to judge, the two are off by 12.5% and 20.6%, or 16.1% and 19.5% with a rough value for SiMe4.", "The rates, and the cross sections away from the peak, aren't checked.", "On 240 measured photoelectron bands up to 20 eV, of 50 small closed-shell molecules with no metal (matched in order), G₀W₀ is off by a mean of 0.24 eV (1.6%) and at most 1.0 eV, which passes the limit of 3% that was set beforehand. On 58 measured first bands of closed shells, many with heavy atoms, G₀W₀ is off by a mean of 0.15 eV (1.3%) and at most 0.5 eV, which passes the limit of 3% that was set beforehand. Radicals' aren't checked.", "On 16 measured polarisabilities (of hydrides, halides, three metallocenes and OsO4), ωB97M-V is off by a mean of 0.31 Å³ (3.6%), which passes the limit of 6% that was set beforehand, as do its trends. It had no case like this one, so this counts as unchecked."], "vertical_ionisation_energy_eV": {"ωB97M-V": 9.64, "PBE0-D3(BJ)": 9.53, "r²SCAN-D4": 9.47, "B2GP-PLYP-D3(BJ)": 9.58, "CCSD(T)": 9.72}, "Hartree–Fock_orbitals_[binding_eV,kinetic_eV,electrons]": [[9.7, 15.1, 2, "moved to the ionisation energy"], [12.5, 21.4, 4], [13.5, 18.7, 2], [18.6, 11.7, 2], [29.2, 13.8, 2]], "BEB_cross_section_Å²": {"10 eV": 0.0754, "12 eV": 0.508, "15 eV": 1.66, "20 eV": 3.55, "30 eV": 5.86, "50 eV": 7.31, "70 eV": 7.34, "100 eV": 6.82, "200 eV": 5.05, "500 eV": 2.8, "1000 eV": 1.66}, "its_peak": {"eV": 60, "Å²": 7.41}, "BEB_rate_coefficient_for_Maxwellian_electrons_m³_per_s": {"kT = 2 eV": {"value": 2.8e-16, "with_the_methods'_highest_and_lowest_ionisation_energies": [2.7e-16, 3.1e-16]}, "kT = 3 eV": {"value": 2.1e-15, "with_the_methods'_highest_and_lowest_ionisation_energies": [2.1e-15, 2.3e-15]}, "kT = 5 eV": {"value": 1.3e-14, "with_the_methods'_highest_and_lowest_ionisation_energies": [1.3e-14, 1.3e-14]}, "kT = 10 eV": {"value": 6e-14, "with_the_methods'_highest_and_lowest_ionisation_energies": [6e-14, 6.2e-14]}}, "on_G₀W₀'s_levels": {"G₀W₀_levels_[binding_eV,kinetic_eV,electrons,make-up]": [[9.7, 16.2, 2, "38% Ge 4p, 23% Cl 3p"], [12.0, 21.3, 4, "86% Cl 3p"], [12.9, 18.6, 2, "57% Cl 3p, 22% Ge 4p"], [17.4, 11.7, 2, "55% Ge 4s"], [24.9, 13.8, 2, "84% Cl 3s"]], "BEB_cross_section_Å²": {"10 eV": 0.0579, "12 eV": 0.474, "15 eV": 1.84, "20 eV": 3.87, "30 eV": 6.33, "50 eV": 7.83, "70 eV": 7.83, "100 eV": 7.24, "200 eV": 5.34, "500 eV": 2.95, "1000 eV": 1.74}, "its_peak": {"eV": 59, "Å²": 7.91}, "BEB_rate_coefficient_for_Maxwellian_electrons_m³_per_s": {"kT = 2 eV": 2.9e-16, "kT = 3 eV": 2.3e-15, "kT = 5 eV": 1.4e-14, "kT = 10 eV": 6.5e-14}, "agreement": "Its first level, at 9.71 eV, is 1% above ωB97M-V's vertical ionisation energy. Its peak is 7% above that on Hartree–Fock's levels, and its rate at kT = 3 eV is 7% above theirs."}, "in_ωB97M-V": {"dipole_moment_D": 1.96, "mean_polarisability_Å³": 7.22}, "atoms_in_ωB97X-D3(BJ)_Å": "Ge 0.000 0.000 0.000; H 1.055 0.088 -1.189; Cl 1.219 -1.364 1.180", "run_times": ["ωB97X-D3(BJ) relaxations of a neutral species, with its vibrations, and its single points in four functionals and with spin–orbit coupling, and its ions at that structure, its Hartree–Fock orbitals and its dipole in small fields, in PySCF (3 atoms): 88 s on 4 vCPUs (AMD EPYC).", "ωB97X-D3(BJ) single points of a neutral and its cation, with the neutral's Hartree–Fock orbitals and G0W0 levels, in PySCF (3 atoms): 27 s on 4 vCPUs (Intel Xeon)."]}